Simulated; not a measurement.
{"formula": "C10H13N3O", "space_group": "P-1", "property": "refractive index and optical absorption", "method": {"name": "r²SCAN+rVV10 by independent particles, moved to HSE06's gap, without excitons, local fields, phonons or spin–orbit coupling", "program": "dft", "known_error": "In our tests on three crystals of molecules or rare-gas atoms the refractive index was 6 to 9% too high, partly because their relaxed cells are denser than the measured ones."}, "notes": ["Local fields, which are strong in a molecule or a molecular ion, would lower the index most along its bonds, and can halve the birefringence, though they hardly changed a carbonate's.", "The onsets rest on HSE06's gap, which is too narrow in such crystals, and leave out excitons, which lower a real edge and so take back much of that error, or reverse it. In our two tests, that gap lay 0.3 and 0.4 eV above the measured edge of absorption.", "Coordinates of k are in the reciprocal axes of the conventional cell.", "The remaining notes are on the crystal's structure and ground state.", "In a crystal of molecules, the gap in r²SCAN+rVV10 was typically 35 to 45% narrower than by G₀W₀ in our tests."], "structure": {"cell": {"a": 5.362, "b": 6.066, "c": 15.078, "alpha": 87.69, "beta": 85.57, "gamma": 70.7}, "sites": [["C", "2i", 0.0043, 0.128, 0.1436], ["C", "2i", 0.0183, 0.0085, 0.2359], ["C", "2i", 0.0534, 0.7499, 0.227], ["C", "2i", 0.2133, 0.8715, 0.7036], ["C", "2i", 0.2264, 0.2323, 0.4421], ["C", "2i", 0.2552, 0.0081, 0.0856], ["C", "2i", 0.3054, 0.7462, 0.0785], ["C", "2i", 0.3078, 0.6309, 0.1705], ["C", "2i", 0.4425, 0.242, 0.3866], ["C", "2i", 0.4659, 0.5695, 0.628], ["H", "2i", 0.0238, 0.6862, 0.8499], ["H", "2i", 0.0557, 0.6667, 0.2927], ["H", "2i", 0.1178, 0.266, 0.8044], ["H", "2i", 0.1696, 0.8833, 0.8873], ["H", "2i", 0.1496, 0.7184, 0.0418], ["H", "2i", 0.194, 0.0219, 0.2655], ["H", "2i", 0.244, 0.0904, 0.0195], ["H", "2i", 0.2847, 0.7056, 0.4407], ["H", "2i", 0.3383, 0.4442, 0.1648], ["H", "2i", 0.4243, 0.0341, 0.1151], ["H", "2i", 0.4761, 0.6438, 0.2042], ["H", "2i", 0.4531, 0.2376, 0.6241], ["H", "2i", 0.4927, 0.6641, 0.04], ["O", "2i", 0.2494, 0.6408, 0.6857], ["N", "2i", 0.0447, 0.2296, 0.4887], ["N", "2i", 0.3895, 0.9468, 0.6631], ["N", "2i", 0.4553, 0.6472, 0.4006]], "relaxed_in": "r²SCAN+rVV10", "starting_structure": "a measured one from the Crystallography Open Database"}, "values": {"refractive_index_at_long_wavelengths": 1.71, "electronic_permittivity": 2.92, "refractive_index_at_589_nm": 1.74, "refractive_index_at_589_nm_by_polarisation": {"at 37° from c": 1.55, "at 26° from b": 1.73, "at 35° from a": 1.93}, "birefringence_at_long_wavelengths": 0.329, "birefringence_at_589_nm": 0.373, "abbe_number": 27, "onset_of_direct_absorption_at_1_per_μm_eV": 4.52, "onset_above_band_gap_eV": 0.08, "onset_of_direct_absorption_at_10_per_μm_eV": 4.52, "direct_absorption_at_589_nm_per_μm": 0, "efficiency_of_an_ideal_solar_cell_0.5_μm_thick_by_direct_absorption_percent": 0.0}, "ground_state": {"method": "r²SCAN+rVV10", "program": "dft", "energy_above_hull_meV_per_atom": 176, "magnetic_order": "none"}, "notes_on_the_results": {"notes": ["Every transition is moved up by 0.82 eV, which makes the least direct gap 4.52 eV, as in HSE06. The band gap in HSE06 is 4.44 eV, and without phonons nothing is absorbed between the two.", "The transition across r²SCAN+rVV10's least direct gap, at the zone-boundary point k = (0.5, 0.5, 0), is allowed: its Kane energy 2|p|²/m is 1.62 eV, as a mean over polarisations.", "Some polarisation reaches 1 per μm at 4.52 eV, and at 4.95 eV all of them do, a spread of 0.43 eV. The first polarisation lies at 38° from b and the last at 38° from c, 88° apart.", "Up to 12 eV, the mean ε₂, smoothed by 0.1 eV, has peaks of 4.1 at 5.1 eV, 2.3 at 8.3 eV and 2.1 at 9.1 eV.", "The remaining notes are on the crystal's structure and ground state.", "Its volume ends 5% smaller than in the measured structure from which it began. The calculation leaves out thermal and zero-point expansion."]}, "run_times": {"this_property": ["HSE06 single point with band energies (54 atoms, 12 k-points, bands at 10 k-points): 28 s on 16 vCPUs (AMD EPYC).", "r²SCAN+rVV10 single point with independent-particle optics (54 atoms, 40 k-points, 20-point k-mesh for the optics, 194 bands, k·p interpolation between the k-points): 18 s on 16 vCPUs (AMD EPYC).", "r²SCAN+rVV10 single point with independent-particle optics (54 atoms, 40 k-points, 1 k-point for the optics, 78 empty bands): 23 s on 16 vCPUs (AMD EPYC).", "Together these used 18 vCPU-minutes."]}}